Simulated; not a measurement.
{"formula": "AgScP2Se6", "space_group": "P-31c", "property": "band gap under pressure", "method": {"name": "r²SCAN+rVV10, from cells of slightly less and more volume with the shape and atoms relaxed, at 0 K", "program": "dft", "known_error": "In our tests of r²SCAN on nine mostly stiff crystals without moments, the gap's dE/d ln V was on average 1.0 eV from the measured one and its dE/dP 7 meV per GPa, though a soft crystal's error per GPa can be many times that."}, "notes": ["Its molecules, chains or layers are only weakly bound to one another, so the modulus, and any slope per GPa, is rough.", "The remaining notes are on the crystal's structure and ground state.", "r²SCAN+rVV10 puts Cu's and Ag's filled d levels too high, so such a compound's gap is typically 0.6 to 1.1 eV too narrow, and can close."], "values": {"gap_slope_with_pressure_meV_per_GPa": -82.1, "gap_slope_with_log_volume_eV": 1.97, "least_direct_gap_slope_with_log_volume_eV": 1.51, "hydrostatic_bulk_modulus_GPa": 24.0}, "structure": {"cell": {"a": 6.465, "c": 13.42}, "sites": [["Ag", "2c", "1/3", "2/3", 0.25], ["Sc", "2a", 0, 0, 0.25], ["P", "4f", "1/3", "2/3", 0.6668], ["Se", "12i", 0.0212, 0.3308, 0.6194]], "relaxed_in": "r²SCAN+rVV10", "starting_structure": "a calculated one from the Materials Project"}, "ground_state": {"method": "r²SCAN+rVV10", "program": "dft", "energy_above_hull_meV_per_atom": 0, "band_gap_eV": 1.73, "magnetic_order": "none"}, "notes_on_the_results": {"notes": ["With 2% less and more volume (steps of 0.02 in ln V), and the shape and atoms relaxed, the pressure changes by +0.53 and −0.43 GPa, which is a bulk modulus of 24.0 GPa. Each 1% of volume changes a by 0.14% and c by 0.71%.", "The r²SCAN+rVV10 gap changes by −40 meV when squeezed and by +39 meV when stretched, so dE/d ln V is 1.97 eV and dE/dP is −82.1 meV per GPa.", "The least direct gap changes by −30 meV when squeezed and by +30 meV when stretched, so its dE/d ln V is 1.51 eV and its dE/dP is −63.1 meV per GPa."]}, "run_times": {"this_property": ["r²SCAN+rVV10 relaxation in a fixed cell, 5 runs (20 atoms, 108 k-points): from 14 s (2 steps) to 28 s (5 steps) on 16 vCPUs (AMD EPYC), summing to 1.7 min.", "r²SCAN+rVV10 single point with band energies, 3 runs (20 atoms, 32 k-points, bands at 23 k-points): 9 to 11 s each on 16 vCPUs (AMD EPYC), summing to 31 s.", "Together these used 35 vCPU-minutes."]}}